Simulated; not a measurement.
{"formula": "Y3Ag4Sn4", "space_group": "Immm", "property": "surface energy and work function", "of": {"face": "(1 0 0)", "termination": "Y3Ag4Sn4, with Y3Ag4Sn4 at 2.28 Å beneath it as cut"}, "method": {"name": "r²SCAN on a slab", "program": "dft", "known_error": "In our r²SCAN tests, work functions were 0.2 eV too low on average and up to 0.7 (37 faces of 16 crystals), and five elements' mean surface energies within 21% of measurement; compounds' are untested."}, "notes": ["The surface stress is rough: in our test on one face of a metal, it went from 0.8 to 1.9 N/m with the mesh and the thickness.", "The cut breaks 14.3 Y–Sn (3.20 to 3.33 Å), 7.1 Ag–Sn (2.78 Å) and 7.1 Y–Ag (3.25 Å) bonds per nm², for the two new faces together.", "The slab is bare and stoichiometric. A learned potential (PET-OMat) chose its cut and starting positions, from which r²SCAN relaxed it. A reconstruction may have been missed, and no other thickness was tried.", "The values leave out spin–orbit coupling.", "The remaining notes are on the crystal's structure and ground state.", "r²SCAN puts grey tin, the reference for Sn, about 0.1 eV per atom too far below white tin, the metal (against the real difference in Mehl et al., arXiv:2010.07168). So a metal's formation energy can be about 0.1 eV too high for each Sn atom, as our fit to measured intermetallics also finds, with a wide scatter. That changes its energy above the hull only where elemental Sn is a competing phase."], "values": {"surface_energy_J_per_m2": 1.21, "work_function_eV": 4.19, "tensile_surface_stress_averaged_over_directions_N_per_m": 1.1, "outer_atoms_move_out_from_slab_middle_A": {"Y": -0.21, "Ag": -0.07, "Sn": {"least": -0.04, "greatest": 0.39}}}, "structure": {"cell": {"a": 4.563, "b": 7.347, "c": 15.232}, "sites": [["Y", "2a", 0, 0, 0], ["Y", "4j", 0.5, 0, 0.3713], ["Ag", "8l", 0, 0.3028, 0.3285], ["Sn", "4h", 0, 0.1951, 0.5], ["Sn", "4i", 0, 0, 0.2149]], "relaxed_in": "r²SCAN", "starting_structure": "a calculated one, made by putting other elements into a structure from the Materials Project or the Crystallography Open Database and relaxing it with the learned potential PET-OMat", "slab": {"atoms": 55, "thickness_A": 11.4, "surface_cell": {"a": 7.35, "b": 15.23, "gamma": 90.0}}}, "ground_state": {"method": "r²SCAN", "program": "dft", "energy_above_hull_meV_per_atom": 2, "magnetic_order": "none"}, "run_times": {"this_property": ["The learned potential PET-OMat, first guess at the structure, which DFT may not use (11 atoms): 12 s on 4 vCPUs (AMD EPYC).", "The learned potential PET-OMat, screening and relaxations of candidate slabs, 3 runs (at most 112 atoms): from 98 s (1 face) to 7.5 min (13 faces) on 16 vCPUs (AMD EPYC), summing to 11 min.", "r²SCAN relaxation in a fixed cell, 4 runs (cell with vacuum): from 44 s (55 atoms, 15 k-points, 6 steps) to 2.7 min (44 atoms, 20 k-points, 5 steps) on 16 vCPUs, summing to 6.0 min.", "r²SCAN single point, 8 runs: from 23 s (11 atoms, 864 k-points) to 3.7 min (55 atoms, 32 k-points, cell with vacuum) on 16 vCPUs, summing to 14 min.", "Together these used 8.4 vCPU-hours.", "These runs were for 4 cuts of its faces together."]}}